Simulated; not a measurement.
{"formula": "SrLaPt2", "space_group": "Amm2", "property": "surface energy and work function", "of": {"face": "(0 0 1)", "terminations": ["La, with Pt at 0.56 Å beneath it as cut", "Sr, with Pt at 0.67 Å beneath it as cut"]}, "method": {"name": "r²SCAN on a slab", "program": "dft", "known_error": "In our r²SCAN tests, work functions were 0.2 eV too low on average and up to 0.7 (37 faces of 16 crystals), and five elements' mean surface energies within 21% of measurement; compounds' are untested."}, "notes": ["The surface stress is rough: in our test on one face of a metal, it went from 0.8 to 1.9 N/m with the mesh and the thickness.", "The cut breaks 5.5 La–Pt (3.20 Å) and 5.5 Sr–Pt (3.09 Å) bonds per nm², for the two new faces together.", "The slab's two sides differ, so its energy and stress are their means, and any pair of numbers is in the order of the terminations.", "The slab is bare and stoichiometric. A learned potential (PET-OMat) chose its cut and starting positions, from which r²SCAN relaxed it, with its middle held. A reconstruction may have been missed, and no other thickness was tried.", "The values leave out spin–orbit coupling."], "values": {"mean_surface_energy_J_per_m2": 0.61, "work_function_eV": [2.66, 2.0], "mean_tensile_surface_stress_averaged_over_directions_N_per_m": 1.2, "outer_atoms_move_out_from_slab_middle_A": [{"La": -0.1}, {"Sr": 0.07}]}, "structure": {"cell": {"a": 4.503, "b": 4.063, "c": 11.231}, "sites": [["Sr", "2a", 0, 0, 0], ["La", "2b", 0.5, 0, 0.2744], ["Pt", "2a", 0, 0, 0.7246], ["Pt", "2b", 0.5, 0, 0.5597]], "relaxed_in": "r²SCAN", "starting_structure": "a calculated one from the Alexandria database", "slab": {"atoms": 12, "thickness_A": 16.8, "surface_cell": {"a": 4.06, "b": 4.5, "gamma": 90.0}}}, "ground_state": {"method": "r²SCAN", "program": "dft", "energy_above_hull_meV_per_atom": 34, "magnetic_order": "none"}, "notes_on_the_results": {"notes": ["The remaining notes are on the crystal's structure and ground state.", "The crystal lies 34 meV per atom above another structure of this formula, one built by analogy with a form of SrLaGa₂, in space group P2_1/m."]}, "run_times": {"this_property": ["The learned potential PET-OMat, first guess at the structure, which DFT may not use (4 atoms): 5 s on 4 vCPUs (AMD EPYC).", "The learned potential PET-OMat, screening and relaxations of candidate slabs, 3 runs (at most 112 atoms): from 18 s (1 face) to 97 s (13 faces) on 16 vCPUs, summing to 2.3 min.", "r²SCAN relaxation in a fixed cell, 5 runs (cell with vacuum): from 11 s (12 atoms, 72 k-points, 4 steps) to 3.0 min (32 atoms, 32 k-points, 5 steps) on 16 vCPUs, summing to 5.4 min.", "r²SCAN single point, 7 runs: from 12 s (8 atoms, 1,050 k-points) to 2.6 min (24 atoms, 70 k-points, cell with vacuum) on 16 vCPUs, summing to 7.6 min.", "r²SCAN single point, 3 runs (4 atoms): from 90 s (2,940 k-points) to 1.9 min (2,040 k-points) on 4 vCPUs (Intel Xeon), summing to 5.4 min.", "Together these used 4.4 vCPU-hours.", "These runs were for 5 cuts of its faces together."]}}